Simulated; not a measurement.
{"formula": "CeMgRuRh", "space_group": "Pmmm", "property": "Bader charges", "method": {"name": "r²SCAN, with Bader's analysis of the density", "program": "our DFT code", "known_error": "In our tests on over 100 crystals, our DFT code's and VASP's mean charges of an element differed by 0.01 e in the median, and by about 0.3 e at most, in perchlorates, where our DFT code's match a calculation with all the electrons."}, "notes": ["A Bader charge is not an oxidation state: in a salt it's usually smaller, and in an alloy it also counts how the atoms share the space.", "Our own script averages the atoms' charges, and gives any maximum of the density on a bond between two like atoms of a non-metal or metalloid to those atoms.", "Electrons between the atoms, as in an electride, count as an atom's unless the density has a maximum there.", "The remaining notes are on the crystal's structure and ground state.", "r²SCAN leaves the 4f electron of trivalent Ce at the Fermi level, which can make an insulator a metal. A partly filled 4f shell has several states in r²SCAN, and a calculation can end in one that is up to 0.1 eV per atom above the lowest."], "structure": {"cell": {"a": 3.5, "b": 4.319, "c": 4.599}, "sites": [["Ce", "1a", 0, 0, 0], ["Mg", "1g", 0, 0.5, 0.5], ["Ru", "1f", 0.5, 0.5, 0], ["Rh", "1d", 0.5, 0, 0.5]], "relaxed_in": "r²SCAN", "starting_structure": "a calculated one from the Alexandria database"}, "values": {"mean_charges_e": {"Ce": 1.11, "Mg": 1.55, "Ru": -1.25, "Rh": -1.41}, "mean_basin_volumes_Å3": {"Ce": 17.8, "Mg": 5.7, "Ru": 22.7, "Rh": 23.4}}, "ground_state": {"method": "r²SCAN", "program": "our DFT code", "energy_above_hull_meV_per_atom": 35, "magnetic_order": "none"}, "run_times": {"this_property": ["Our DFT code, r²SCAN single point with Bader charges (4 atoms, 3,080 k-points): 34 s on 4 vCPUs (AMD EPYC)."]}}